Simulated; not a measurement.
{"formula": "CsMn(SeO4)2", "space_group": "C2/m", "property": "band gap", "method": {"name": "HSE06, without phonons or spin–orbit coupling", "program": "dft", "known_error": "In our tests on 44 magnetic insulators of 3d metals, HSE06 missed the measured gap, mostly an edge of absorption, by 0.7 eV on average, and was usually too wide."}, "notes": ["Whether the gap is direct is judged in the zone of the magnetic cell, which is twice as large as the crystal's primitive cell and folds its bands.", "Excitations within a partly filled d shell can absorb light far below this gap.", "The remaining notes are on the crystal's structure and ground state.", "r²SCAN can choose the wrong magnetic order, or give one to a crystal that really has none."], "caution": "The crystal's structure or ground state is in some doubt; see the notes after the results.", "structure": {"cell": {"a": 8.845, "b": 5.344, "c": 8.699, "beta": 93.29}, "sites": [["Cs", "2a", 0, 0, 0], ["Mn", "2c", 0, 0, 0.5], ["Se", "4i", 0.3721, 0, 0.6752], ["O", "4i", 0.2402, 0, 0.5377], ["O", "4i", 0.3186, 0, 0.8499], ["O", "8j", 0.014, 0.2502, 0.3401]], "relaxed_in": "r²SCAN", "starting_structure": "a calculated one, made by putting other elements into a structure from the Materials Project or the Crystallography Open Database and relaxing it with the learned potential PET-OMat"}, "values": {"band_gap_eV": 2.81, "gap_type": "direct", "least_direct_gap_eV": 2.81}, "ground_state": {"method": "r²SCAN", "program": "dft", "energy_above_hull_meV_per_atom": 30, "band_gap_eV": 0.9, "magnetic_order": "antiferromagnetic"}, "notes_on_the_results": {"notes": ["The remaining notes are on the crystal's structure and ground state.", "In rougher runs, whose k-points may differ, another magnetic order lies only 0.4 meV per Mn above the one that is given, and has a gap in r²SCAN that is about 0.3 eV wider."]}, "run_times": {"this_property": ["HSE06 single point with band energies (24 atoms, 16 k-points, bands at 3 k-points, spin-polarised): 46 s on 16 vCPUs (Intel Xeon)."]}}